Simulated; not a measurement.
{"formula": "YZn2Si2", "space_group": "I4/mmm", "property": "relaxed structure and formation energy", "method": {"name": "r²SCAN", "program": "dft", "known_error": "On alloys and other crystals with few anions or none in our tests, it missed measured formation enthalpies by 0.05 eV per atom and volumes by 1.5% on average. Its competing phases and elements may have used any of our builds. Put on one zero, their energies agreed within 0.13 meV per atom in nine of ten, but about one magnetic run in fifty ended in another state."}, "notes": ["A learned potential took the relaxation's first steps, and DFT finished it. No distortion of lower symmetry was looked for, except any that an order of spins or orbitals brings, so the crystal may be unstable against one.", "The hull is built from a list of measured and predicted phases of these elements, in the same method. Most of those were relaxed by a learned potential and then loosely by DFT, which in a few left the potential's cell as it was.", "In our tests the cohesive energies of 22 transition metals missed by 0.4 eV per atom on average, and a compound carries its elements' errors in proportion.", "The states at the Fermi level are averaged over about 0.1 eV.", "The formation energy is relative to hcp Y (ferromagnetic in r²SCAN, unlike the real metal; the moments lower that metal by about 40 meV per Y atom), hcp Zn and diamond Si.", "Our list of phases has no other structure of this formula, so none was compared."], "values": {"formation_energy_eV_per_atom": -0.363, "energy_above_hull_meV_per_atom": 95, "cohesive_energy_eV_per_atom": 3.64, "band_gap_eV": 0.0, "states_at_fermi_level_per_eV_per_atom": 0.32, "unenhanced_sommerfeld_coefficient_mJ_per_K2_per_mol_of_atoms": 0.75, "density_g_per_cm3": 5.29, "volume_Å3_per_atom": 17.31, "magnetic_order": "none", "dimensions_of_bonding": 3, "is_polar": false, "nearest_neighbours_Å": {"Si–Si": 2.36, "Zn–Si": 2.51, "Y–Si": 3.07}, "neighbours": {"Y": "8 Si at 3.07 Å and 8 Zn at 3.36 Å", "Zn": "4 Si at 2.51 Å, 4 Zn at 2.84 Å and 4 Y at 3.36 Å", "Si": "1 Si at 2.36 Å, 4 Zn at 2.51 Å and 4 Y at 3.07 Å"}, "lowest_mixture_of_other_formulas": [{"formula": "YZn3Si", "space_group": "I4mm", "share_of_atoms": 0.571, "formation_energy_eV_per_atom": -0.474, "structure_is_by_analogy": true}, {"formula": "Y3Zn2Si4", "space_group": "C2/m", "share_of_atoms": 0.257, "formation_energy_eV_per_atom": -0.728, "structure_is_from": "Alexandria"}, {"formula": "Si", "share_of_atoms": 0.171}], "energy_above_that_mixture_meV_per_atom": 95}, "structure": {"cell": {"a": 4.012, "c": 10.758}, "sites": [["Y", "2a", 0, 0, 0], ["Zn", "4d", 0, 0.5, 0.25], ["Si", "4e", 0, 0, 0.3904]], "relaxed_in": "r²SCAN", "before_relaxation": {"source": "a calculated one from the Alexandria database", "space_group": "I4/mmm", "cell": {"a": 4.021, "c": 10.925}, "sites": [["Y", "2a", 0, 0, 0], ["Zn", "4d", 0, 0.5, 0.25], ["Si", "4e", 0, 0, 0.3917]]}}, "notes_on_the_results": {"notes": ["No lower state came from starting with parallel or opposed spins."]}, "run_times": {"relaxation_and_ground_state": ["The learned potential PET-MAD, first guess at the structure, which DFT may not use (5 atoms): 11 s on 4 vCPUs (AMD EPYC).", "r²SCAN single point, 10 runs: from 4 s (5 atoms, 392 k-points, light settings) to 13 s (10 atoms, 200 k-points, spin-polarised, light settings) on 4 vCPUs (Intel Xeon), summing to 81 s.", "r²SCAN single point (10 atoms, 288 k-points, spin-polarised, light settings): 9 s on 16 vCPUs (Intel Xeon).", "r²SCAN relaxation, 2 runs (5 atoms): 15 s (512 k-points, 6 steps) and 16 s (972 k-points, 5 steps) on 4 vCPUs (Intel Xeon).", "r²SCAN single point with band energies (5 atoms, 512 k-points, bands at 210 k-points): 15 s on 4 vCPUs (Intel Xeon).", "Together these used 12 vCPU-minutes."]}}